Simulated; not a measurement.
{"formula": "Mg4CdS5", "space_group": "I-4m2", "property": "point defect", "of": {"defect": "N on S's site", "site": ["S", "4f", 0, 0.5, 0.6518]}, "method": {"name": "HSE06 supercell at one k-point, with the atoms held where r²SCAN left them after a search in PBEsol, and corrected for its size", "program": "VASP 6.6.1, with our DFT code for the band gap and the permittivities, and pydefect 0.10.1 for the correction", "known_error": "Only two deep acceptors' levels were checked, which were 0.06 and 0.13 eV deeper than measured."}, "notes": ["Only the nearest neighbours are listed, so longer bonds may be left out.", "The remaining notes are on the crystal's structure and ground state.", "The gap in r²SCAN is typically 20 to 30% too narrow, by our tests."], "caution": "Some of these results are doubtful; see the notes after them.", "structure": {"cell": {"a": 4.037, "c": 28.479}, "sites": [["Mg", "4e", 0, 0, 0.2009], ["Mg", "4e", 0, 0, 0.3974], ["Cd", "2a", 0, 0, 0], ["S", "2c", 0, 0.5, 0.25], ["S", "4f", 0, 0.5, 0.054], ["S", "4f", 0, 0.5, 0.6518]], "relaxed_in": "r²SCAN", "starting_structure": "a calculated one, made by putting other elements into a structure from the Materials Project or the Crystallography Open Database and relaxing it with the learned potential PET-OMat"}, "values": {"host_band_gap_eV": 3.74, "stable_charges": [3, 2, 1, 0, -1], "transition_levels": [{"charges": "+3/+2", "above_valence_band_eV": 0.29, "below_conduction_band_eV": 3.45}, {"charges": "+2/+1", "above_valence_band_eV": 0.52, "below_conduction_band_eV": 3.22}, {"charges": "+1/0", "above_valence_band_eV": 0.76, "below_conduction_band_eV": 2.98}, {"charges": "0/-1", "above_valence_band_eV": 1.06, "below_conduction_band_eV": 2.68}]}, "ground_state": {"method": "r²SCAN", "program": "our DFT code", "energy_above_hull_meV_per_atom": 27, "magnetic_order": "none"}, "notes_on_the_results": {"notes": ["Charges from +3 to −1 were calculated, in a supercell of 90 atoms whose images lie 12.1 Å apart. There, at one mean-value k-point, away from Γ, VASP relaxed 25 defect structures with PBEsol, and then, with r²SCAN, the best at each charge that the defect held. A relaxation stops, often at its first step in the second functional, once it is predicted to gain under 4 meV more in the first or 8 meV in the second, and that gain is counted. One that runs out of steps may have up to 50 meV left. The size correction (after Kumagai and Oba) uses a static permittivity of 6.7 to 6.8 by axis. Of three sites it is on the one that is lowest at a charge of −1, by 0.02 and 0.17 eV in PBEsol. Its other charges were started only there, and on another site its levels may differ.", "VASP then ran HSE06 on five of the defect's structures and on the perfect cell, with the atoms held. Those are the states that were stable in r²SCAN or might become so, and the hybrid hasn't tested any other charge. The valence-band top is the perfect cell's highest level, moved by r²SCAN's step from its k-point to the true top, and the gap of 3.7 eV is HSE06's by our DFT code.", "As the Fermi level rises through the gap, the defect's charge goes from +3 to +2, then +1, then 0, then −1. (+3/+2) lies 0.29 eV above the valence-band top and 3.45 eV below the conduction-band bottom. (+2/+1) lies 0.52 eV above the valence-band top and 3.22 eV below the conduction-band bottom. (+1/0) lies 0.76 eV above the valence-band top and 2.98 eV below the conduction-band bottom. (0/−1) lies 1.06 eV above the valence-band top and 2.68 eV below the conduction-band bottom.", "Counting from the valence-band top, the study from r²SCAN's energies, in the same gap, has (+3/+2) at 0.12 eV; (+2/0) at 0.51 eV; (0/−1) at 1.08 eV.", "At a charge of −1, it has 4 Mg at 2.02 Å, where S had 4 Mg at 2.46 Å. At a charge of 0, with one unpaired electron and 85% of the atoms' spin on one N, it has 4 Mg at 2.16 Å, where S had 4 Mg at 2.46 Å. At a charge of +1, it has 1 S at 1.81 Å and 3 Mg at 2.10 Å, where S had 4 Mg at 2.46 Å (of which 1 Mg is now 4.15 Å away), and lies 1.1 Å off the site, and one S atom has moved 1.2 Å towards the defect's site. At a charge of +2, with one unpaired electron and 88% of the atoms' spin on one N and one S, it has 1 S at 1.68 Å and 3 Mg at 2.19 to 2.25 Å, where S had 4 Mg at 2.46 Å (of which 1 Mg is now 4.24 Å away), and lies 1.1 Å off the site, and one S atom has moved 1.3 Å towards the defect's site. At a charge of +3, it has 1 S at 1.69 Å and 3 Mg at 2.09 to 2.16 Å, where S had 4 Mg at 2.46 Å (of which 1 Mg is now 4.13 Å away), and lies 1.0 Å off the site, and one S atom has moved 1.8 Å towards the defect's site, and two S have formed a bond of 2.14 Å.", "That near the valence-band top, and at so high a charge, (+3/+2) may not lie in the gap at all, given the error of the correction for the cell's size.", "The charge +2 is stable by only 0.12 eV, which is within this method's error, so it may not be stable at all. HSE06 often makes so wide a gap too narrow, by a few tenths of an eV or, in the widest, by over 2 eV, so levels may lie further from one edge or both than is given, and one just inside the true gap may be missed.", "The remaining notes are on the crystal's structure and ground state.", "Another structure of this formula, one from Alexandria in space group P3m1, lies 6 meV per atom below the crystal."]}, "run_times": {"this_property": ["Our DFT code, r²SCAN single point (10 atoms, 49 k-points): 7 s on 4 vCPUs (AMD EPYC).", "Our DFT code, HSE06 single point (10 atoms, 25 k-points): 17 s on 16 vCPUs (AMD EPYC).", "Our DFT code, r²SCAN single point with band energies (10 atoms, 81 k-points, bands at 4 k-points): 8 s on 4 vCPUs (AMD EPYC).", "Our DFT code, r²SCAN DFPT Γ-point phonons, permittivity and Born charges with their ground state (10 atoms, 49 k-points, further k-points of its own for the field's response): 24 s on 16 vCPUs (AMD EPYC).", "pydefect, finite-size charge corrections, 30 runs: 2 to 4 s each on 4 vCPUs, summing to 85 s.", "Its runs, timed or not, include those on the perfect crystal, and the semilocal search for the defect's structures."]}}